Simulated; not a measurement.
{"formula": "Cd2Ge2AsP3", "space_group": "C2", "property": "band gap under pressure", "method": {"name": "r²SCAN, from cells of slightly less and more volume with the shape and atoms relaxed, at 0 K", "program": "dft", "known_error": "In our tests of r²SCAN on nine mostly stiff crystals without moments, the gap's dE/d ln V was on average 1.0 eV from the measured one and its dE/dP 7 meV per GPa, though a soft crystal's error per GPa can be many times that."}, "structure": {"cell": {"a": 12.36, "b": 5.795, "c": 5.834, "beta": 117.7}, "sites": [["Cd", "4c", 0.1293, 0, 0.871], ["Ge", "4c", 0.1265, 0.4873, 0.3812], ["As", "2a", 0, 0.7148, 0], ["P", "2b", 0, 0.2734, 0.5], ["P", "4c", 0.2496, 0.2396, 0.2847]], "relaxed_in": "r²SCAN", "starting_structure": "a calculated one from the Open Quantum Materials Database"}, "values": {"gap_slope_with_pressure_meV_per_GPa": 91.1, "gap_slope_with_log_volume_eV": -6.42, "least_direct_gap_slope_with_log_volume_eV": -6.42, "hydrostatic_bulk_modulus_GPa": 70.5}, "ground_state": {"method": "r²SCAN", "program": "dft", "energy_above_hull_meV_per_atom": 3, "band_gap_eV": 0.95, "magnetic_order": "none"}, "notes_on_the_results": {"notes": ["With 2% less and more volume (steps of 0.02 in ln V), and the shape and atoms relaxed, the pressure changes by +1.47 and −1.35 GPa, which is a bulk modulus of 70.5 GPa. Each 1% of volume changes a by 0.36%, b by 0.31% and c by 0.31%, and the angles too.", "The r²SCAN gap changes by +130 meV when squeezed and by −127 meV when stretched, so dE/d ln V is −6.42 eV and dE/dP is 91.1 meV per GPa.", "The gap stays direct, so the least direct gap has nearly the same slope.", "The remaining notes are on the crystal's structure and ground state.", "At its size, the gap in r²SCAN is typically 20 to 40% too narrow, by our tests, and can be under half the real one."]}, "run_times": {"this_property": ["r²SCAN relaxation in a fixed cell, 7 runs (8 atoms, 200 k-points): from 18 s (2 steps) to 61 s (4 steps) on 16 vCPUs, summing to 4.0 min.", "r²SCAN single point with band energies, 3 runs (8 atoms): from 13 s (60 k-points, bands at 64 k-points) to 17 s (128 k-points, bands at 64 k-points) on 4 vCPUs (AMD EPYC), summing to 45 s.", "Together these used 68 vCPU-minutes."]}}